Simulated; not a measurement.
{"material": "amorphous SiO₂/largely crystalline HfO₂ with an oxide layer of 50% Dy and 50% V", "family": "dipole layers between amorphous silica and largely crystalline hafnia", "design": {"dopant": "Dy", "codopant": "V", "share": 50}, "added_cations_1e14_per_cm2": {"Dy": 3.63, "V": 3.63}, "method": "Learned potentials made this structure. NEP89 quenched the two films, and PET-MAD relaxed them, and then, with every mass set to 25 u, melted the middle of the stack at 5000 K, held it at 3200 K for 4.5 ps, cooled it to 1400 K in 9 ps and then to 100 K, and relaxed it. r²SCAN in our DFT code at 500 eV (PAW, Γ point, dipole correction) then relaxed it for up to 12 steps, towards 0.12 eV/Å. Atoms tagged 0 stayed where the potentials put them, and those tagged 2 moved as one body. The undoped stacks' and crystalline oxides' values were calculated beforehand in our DFT code, with the same PAW files. A threshold shift is the vacuum step of a blank, which is the same stack with a layer of HfO₂, less this stack's. The learned potential is poor for open 4f shells, so it melted Y in place of Dy, and only the DFT relaxation tells the two apart. There Dy is trivalent, with its 4f electrons held in the core, so their levels are left out of the gap.", "check_against_measurements": "This method missed its check: for six elements, differences between mean shifts were 0.32 V off, where 0.25 was allowed and predicting no change gives 0.44. That supports a large change's direction, and not its size. The other quantities are unchecked. Measured with Dy alone, in other stacks: about −0.25 V from a 1 nm cap, of which an unknown share reached the interface (Van Elshocht et al., Journal of Vacuum Science and Technology B 27, 209, 2009). No measured shift was compared for V.", "limits": "There is no silicon channel, gate metal or fixed charge, and the layer was put at the interface by hand. The potentials have no explicit long-range electrostatics. PET-MAD's energies favour large dipoles more than r²SCAN's do, so it probably exaggerates differences between layers. The slab's free faces can set its gap. The melt's height is fixed by an assumed volume for each oxide, which the added thickness mostly repeats.", "note": "This is one small glass. Its step scatters from glass to glass by 0.6 to 1.2 V, depending on the layer, so only the mean of many is a prediction. A state's shares are as our DFT code divides it among the atoms, and another division would give other shares.", "caution": "Some of these results are doubtful; see the notes after them.", "zero_of_the_shifts": "The blank only adds HfO₂ to HfO₂, which should shift nothing, yet its vacuum step lies 0.26 ± 0.05 V from that of the stack with no layer, for an unknown cause. So the zero of these shifts is unsure by about that much, and those from the blank were mostly more negative than the measured ones.", "threshold_shift_of_all_cells_V": {"mean": -0.297, "standard_error": 0.083, "cells": 126, "mean_from_the_stack_with_no_layer": -0.037}, "r2SCAN": {"vacuum_step_hafnia_less_silica_eV": -1.336, "slab_gap_eV": 2.34, "highest_filled_state_shares": {"O": 0.94, "Si": 0.0, "Hf": 0.04, "V": 0.01, "Dy": 0.0}, "lowest_empty_state_shares": {"O": 0.28, "Si": 0.01, "Hf": 0.01, "V": 0.69, "Dy": 0.0}, "threshold_shift_V": -0.588, "largest_force_left_eV_per_angstrom": 0.061, "dopants": {"Dy": {"effective_coordination_number": 5.6, "oxygen_bond_angstrom": 2.264, "share_of_its_oxygens_on_Si": 0.1, "share_of_its_oxygens_on_Hf": 0.75}, "V": {"effective_coordination_number": 3.8, "oxygen_bond_angstrom": 1.718, "share_of_its_oxygens_on_Si": 0.33, "share_of_its_oxygens_on_Hf": 0.27}}, "Si_O_Si_bridges": 44, "oxygens_on_one_Si": 8, "O_O_bonds": 0}, "structure_from_the_learned_potentials": {"cell_angstrom": [10.5, 10.5, 30.0], "elements": "O O O O O Si O Si O O O O Si O Si O Si O Si O O O O Si O Si Si Si O Si O O O Si O Si Si O Si Si O O Si O O Si O Si O O O O O O O Si Si O O O O Si O O O O O O Si O O Si O O O O Hf O Hf Hf Hf Hf O O O O O O O Hf O O O O O O Hf O Hf Hf O O O O O O Hf O O O O Hf O Hf O O O Hf O Hf O O O O Hf O O O O O Hf Hf Hf O O Hf Hf O O Hf O Hf Hf Hf O O V V O O Dy Dy O O Dy O O O O O O O O O V Dy V O", "tags": "111010001010100110011111111010010001111111010010001100111010000001000010112111222221212221211121221211112122112121212222221122122212111112112112111111111111111111111111", "positions_angstrom": [[5.516, 0.684, 10.877], [2.062, 7.874, 10.105], [7.864, 1.929, 11.522], [7.817, 4.798, 8.215], [2.779, 2.925, 11.691], [1.522, 1.25, 6.465], [5.402, 3.393, 7.958], [4.64, 0.647, 6.596], [5.062, 7.369, 13.724], [2.52, 8.545, 5.645], [3.923, 4.631, 9.996], [1.077, 5.396, 6.945], [5.019, 10.338, 9.582], [9.558, 6.74, 8.177], [8.636, 4.002, 7.059], [5.508, 3.145, 11.255], [1.672, 7.799, 11.668], [3.071, 0.876, 6.351], [10.462, 2.067, 8.818], [0.259, 6.998, 11.818], [9.562, 1.082, 9.769], [4.388, 4.965, 12.597], [8.498, 8.598, 14.381], [8.832, 4.792, 14.3], [8.883, 5.378, 12.802], [9.298, 1.142, 11.406], [4.421, 6.576, 12.43], [1.106, 8.886, 6.362], [9.312, 3.054, 20.288], [4.436, 5.568, 5.963], [0.708, 10.421, 5.902], [0.82, 2.999, 9.855], [4.964, 9.688, 5.962], [10.241, 6.297, 6.757], [1.336, 2.779, 5.859], [6.623, 7.809, 10.556], [4.089, 3.879, 11.425], [6.048, 9.06, 9.666], [8.079, 9.16, 12.93], [6.262, 1.823, 11.739], [2.884, 6.938, 12.279], [9.478, 5.177, 10.319], [2.011, 4.146, 6.491], [7.711, 8.131, 11.728], [1.316, 8.785, 7.989], [4.153, 4.334, 8.443], [0.496, 9.589, 15.088], [5.995, 3.208, 6.434], [0.04, 7.7, 5.979], [4.352, 5.691, 7.584], [0.759, 4.442, 12.079], [5.315, 7.077, 11.184], [7.597, 3.036, 6.328], [9.241, 5.176, 6.09], [3.429, 9.966, 9.731], [1.152, 3.018, 11.424], [10.113, 5.527, 11.759], [9.753, 3.099, 7.8], [7.42, 6.782, 9.638], [5.626, 4.54, 5.569], [3.855, 8.33, 7.883], [4.02, 8.399, 6.254], [4.667, 7.1, 5.518], [5.421, 1.825, 5.83], [1.115, 1.322, 8.01], [1.508, 9.156, 12.538], [2.792, 3.655, 7.845], [5.012, 0.698, 8.18], [2.661, 8.774, 8.906], [3.067, 4.83, 5.449], [5.998, 3.242, 15.972], [8.626, 5.834, 9.145], [5.464, 9.448, 15.605], [5.583, 5.548, 17.207], [2.205, 2.019, 24.549], [0.947, 4.714, 18.781], [4.167, 9.41, 20.502], [2.26, 2.834, 20.493], [7.455, 8.416, 24.122], [2.203, 5.83, 23.027], [0.455, 8.418, 24.125], [0.455, 3.166, 24.124], [7.455, 6.943, 22.734], [3.865, 10.032, 18.462], [0.454, 9.668, 22.54], [5.955, 8.357, 20.255], [0.455, 1.695, 22.735], [5.706, 7.271, 24.548], [0.455, 4.418, 22.542], [5.349, 6.792, 19.025], [9.203, 9.71, 24.496], [0.354, 0.745, 18.819], [2.983, 9.463, 15.974], [8.746, 8.417, 20.123], [9.204, 2.019, 24.548], [2.498, 3.722, 16.486], [3.955, 8.416, 24.126], [7.454, 1.694, 22.734], [4.131, 3.898, 20.495], [5.704, 5.83, 23.026], [2.363, 0.002, 20.714], [3.838, 5.137, 18.851], [5.602, 5.583, 20.8], [1.23, 6.409, 17.0], [2.204, 7.27, 24.551], [9.055, 0.452, 20.903], [5.704, 0.581, 23.024], [9.204, 7.269, 24.55], [7.534, 3.334, 18.453], [2.115, 5.51, 20.905], [3.952, 4.416, 22.543], [2.141, 6.458, 18.864], [7.454, 9.667, 22.539], [0.591, 4.407, 16.767], [3.953, 9.666, 22.541], [4.194, 2.626, 18.606], [2.202, 9.711, 24.499], [2.204, 0.581, 23.025], [0.455, 6.944, 22.735], [9.205, 0.582, 23.023], [5.704, 2.02, 24.549], [5.704, 4.462, 24.501], [0.664, 7.641, 19.453], [10.315, 5.007, 14.938], [7.454, 3.166, 24.125], [3.955, 1.694, 22.736], [3.76, 9.794, 13.563], [3.954, 6.943, 22.738], [7.452, 4.417, 22.541], [2.202, 4.461, 24.502], [4.3, 3.923, 17.181], [9.205, 5.83, 23.026], [7.384, 9.87, 20.351], [7.789, 0.24, 18.489], [1.754, 7.498, 14.584], [7.452, 4.272, 20.365], [0.618, 4.027, 20.584], [9.204, 4.46, 24.498], [5.89, 3.088, 20.684], [9.114, 1.816, 18.696], [5.705, 9.712, 24.498], [7.446, 4.847, 17.127], [9.316, 6.866, 19.036], [3.955, 3.166, 24.126], [8.33, 3.212, 14.313], [6.547, 9.824, 13.126], [4.188, 8.96, 17.081], [1.879, 9.103, 14.355], [9.302, 5.578, 20.778], [3.557, 7.599, 19.932], [0.228, 9.616, 20.322], [7.554, 9.437, 16.632], [6.027, 1.857, 13.388], [3.616, 7.432, 17.504], [10.203, 7.358, 15.646], [9.088, 8.133, 17.348], [5.626, 0.31, 20.91], [7.786, 5.561, 15.229], [9.988, 2.79, 17.197], [7.5, 0.979, 15.571], [9.066, 10.27, 12.238], [9.32, 5.51, 17.419], [7.346, 5.953, 18.971], [5.91, 8.376, 17.683], [5.19, 9.116, 13.951], [2.441, 1.304, 18.909], [6.923, 2.311, 14.821], [0.12, 1.889, 12.046]]}, "structure_after_r2SCAN": {"cell_angstrom": [10.5, 10.5, 30.0], "elements": "O O O O O Si O Si O O O O Si O Si O Si O Si O O O O Si O Si Si Si O Si O O O Si O Si Si O Si Si O O Si O O Si O Si O O O O O O O Si Si O O O O Si O O O O O O Si O O Si O O O O Hf O Hf Hf Hf Hf O O O O O O O Hf O O O O O O Hf O Hf Hf O O O O O O Hf O O O O Hf O Hf O O O Hf O Hf O O O O Hf O O O O O Hf Hf Hf O O Hf Hf O O Hf O Hf Hf Hf O O V V O O Dy Dy O O Dy O O O O O O O O O V Dy V O", "tags": "111010001010100110011111111010010001111111010010001100111010000001000010112111222221212221211121221211112122112121212222221122122212111112112112111111111111111111111111", "positions_angstrom": [[5.499, 0.727, 10.852], [2.084, 7.849, 10.089], [7.839, 1.973, 11.511], [7.817, 4.798, 8.215], [2.758, 2.97, 11.704], [1.522, 1.25, 6.465], [5.402, 3.393, 7.958], [4.64, 0.647, 6.596], [5.037, 7.434, 13.712], [2.52, 8.545, 5.645], [3.886, 4.661, 9.984], [1.077, 5.396, 6.945], [5.011, 10.348, 9.58], [9.558, 6.74, 8.177], [8.636, 4.002, 7.059], [5.487, 3.194, 11.2], [1.659, 7.817, 11.644], [3.071, 0.876, 6.351], [10.462, 2.067, 8.818], [0.246, 7.013, 11.785], [9.544, 1.1, 9.763], [4.379, 5.001, 12.592], [8.411, 8.711, 14.366], [8.706, 4.958, 14.242], [8.805, 5.464, 12.719], [9.272, 1.18, 11.393], [4.402, 6.616, 12.433], [1.106, 8.886, 6.362], [9.162, 3.275, 20.202], [4.436, 5.568, 5.963], [0.708, 10.421, 5.902], [0.817, 3.004, 9.855], [4.964, 9.688, 5.962], [10.241, 6.297, 6.757], [1.336, 2.779, 5.859], [6.605, 7.815, 10.551], [4.069, 3.92, 11.415], [6.042, 9.072, 9.667], [8.012, 9.23, 12.899], [6.234, 1.875, 11.708], [2.859, 6.969, 12.297], [9.498, 5.16, 10.288], [2.011, 4.146, 6.491], [7.668, 8.157, 11.734], [1.316, 8.785, 7.989], [4.153, 4.334, 8.443], [0.412, 9.743, 14.96], [5.995, 3.208, 6.434], [0.04, 7.7, 5.979], [4.352, 5.691, 7.584], [0.71, 4.454, 12.094], [5.285, 7.095, 11.167], [7.597, 3.036, 6.328], [9.241, 5.176, 6.09], [3.423, 9.968, 9.73], [1.13, 3.04, 11.429], [10.088, 5.55, 11.735], [9.753, 3.099, 7.8], [7.427, 6.784, 9.655], [5.626, 4.54, 5.569], [3.855, 8.33, 7.883], [4.02, 8.399, 6.254], [4.667, 7.1, 5.518], [5.421, 1.825, 5.83], [1.115, 1.322, 8.01], [1.465, 9.209, 12.443], [2.792, 3.655, 7.845], [5.012, 0.698, 8.18], [2.661, 8.774, 8.906], [3.067, 4.83, 5.449], [5.867, 3.407, 15.885], [8.626, 5.834, 9.145], [5.362, 9.619, 15.515], [5.456, 5.731, 17.133], [2.05, 2.238, 24.46], [0.796, 4.9, 18.709], [4.021, 9.613, 20.415], [2.121, 3.029, 20.408], [7.3, 8.635, 24.033], [2.048, 6.049, 22.938], [0.299, 8.636, 24.036], [0.3, 3.385, 24.035], [7.3, 7.162, 22.645], [3.734, 10.235, 18.373], [0.299, 9.887, 22.451], [5.81, 8.574, 20.14], [0.3, 1.914, 22.645], [5.55, 7.49, 24.459], [0.3, 4.637, 22.452], [5.207, 6.995, 18.926], [9.047, 9.929, 24.406], [0.204, 0.999, 18.735], [2.888, 9.691, 15.859], [8.602, 8.637, 20.044], [9.048, 2.238, 24.459], [2.336, 3.842, 16.465], [3.8, 8.635, 24.036], [7.298, 1.912, 22.645], [3.981, 4.111, 20.411], [5.549, 6.049, 22.937], [2.214, 0.215, 20.607], [3.681, 5.334, 18.749], [5.45, 5.798, 20.701], [1.119, 6.58, 16.932], [2.049, 7.488, 24.461], [8.899, 0.68, 20.803], [5.548, 0.8, 22.935], [9.049, 7.488, 24.46], [7.358, 3.542, 18.399], [1.963, 5.706, 20.815], [3.797, 4.635, 22.454], [1.997, 6.658, 18.8], [7.299, 9.886, 22.449], [0.445, 4.584, 16.711], [3.797, 9.885, 22.452], [4.077, 2.834, 18.53], [2.047, 9.93, 24.409], [2.048, 0.8, 22.936], [0.3, 7.163, 22.646], [9.049, 0.8, 22.934], [5.549, 2.239, 24.46], [5.548, 4.681, 24.411], [0.526, 7.85, 19.383], [10.183, 5.208, 14.882], [7.299, 3.384, 24.036], [3.799, 1.913, 22.646], [3.715, 9.846, 13.411], [3.799, 7.162, 22.649], [7.297, 4.636, 22.452], [2.046, 4.68, 24.412], [4.153, 4.11, 17.098], [9.049, 6.049, 22.936], [7.232, 10.083, 20.266], [7.644, 0.431, 18.401], [1.69, 7.636, 14.553], [7.297, 4.492, 20.287], [0.476, 4.205, 20.508], [9.049, 4.678, 24.409], [5.738, 3.313, 20.633], [8.939, 2.027, 18.62], [5.55, 9.93, 24.408], [7.326, 5.044, 17.055], [9.174, 7.081, 18.979], [3.799, 3.384, 24.036], [8.218, 3.373, 14.274], [6.494, 9.918, 13.057], [4.071, 9.163, 16.992], [1.812, 9.232, 14.272], [9.145, 5.796, 20.708], [3.422, 7.798, 19.846], [0.082, 9.843, 20.222], [7.452, 9.618, 16.571], [5.945, 1.941, 13.347], [3.477, 7.649, 17.412], [10.11, 7.543, 15.596], [9.011, 8.356, 17.291], [5.472, 0.517, 20.821], [7.643, 5.736, 15.139], [9.752, 3.018, 17.098], [7.41, 1.156, 15.551], [9.027, 10.302, 12.201], [9.188, 5.739, 17.336], [7.212, 6.167, 18.882], [5.781, 8.573, 17.588], [5.131, 9.201, 13.877], [2.313, 1.512, 18.811], [6.816, 2.464, 14.773], [0.093, 1.91, 12.043]]}, "notes_on_the_results": {"known_limit": "Where our DFT code holds a lanthanide's 4f shell in the core, it uses pslibrary's PAW files with an added f projector. That projector was set by agreement with VASP, so a repeat in VASP isn't wholly independent. "}, "run_times": ["melt and quench of 2 cells with the learned potential PET-MAD, 64 runs (168 atoms): 2,543 to 5,725 s each on 4 vCPUs (AMD EPYC, Intel Xeon).", "r²SCAN relaxation in our DFT code, 128 runs (168 atoms): 115 to 1,198 s each on 16 vCPUs (AMD EPYC, Intel Xeon).", "HSE06 single point in our DFT code, 4 runs (168 atoms): 693 to 1,513 s each on 16 vCPUs (AMD EPYC, Intel Xeon)."]}